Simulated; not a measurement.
{"formula": "K2PbCl2F2", "space_group": "I4/mmm", "property": "band gap", "method": {"name": "HSE06, without phonons or spin–orbit coupling, but for the values that name the coupling", "program": "dft", "known_error": "In our tests on ten halides of Tl or Pb, HSE06 without spin–orbit coupling missed the measured gap by 0.3 eV on average, either way."}, "notes": ["The change that spin–orbit coupling makes to the gap is from HSE06 made self-consistent with it.", "In our tests on five halides of Tl or Pb, HSE06's gap with the coupling was 0.4 to 1.0 eV narrower than the measured one.", "Coordinates of k are in the reciprocal axes of the conventional cell."], "structure": {"cell": {"a": 4.716, "c": 16.281}, "sites": [["K", "4e", 0, 0, 0.3646], ["Pb", "2a", 0, 0, 0], ["Cl", "4e", 0, 0, 0.1758], ["F", "4c", 0, 0.5, 0]], "relaxed_in": "r²SCAN+rVV10", "starting_structure": "a calculated one from the Alexandria database"}, "values": {"band_gap_eV": 4.37, "gap_type": "direct", "valence_top_at": "zone-boundary point k = (0.5, 0.5, 0)", "conduction_bottom_at": "zone-boundary point k = (0.5, 0.5, 0)", "least_direct_gap_eV": 4.37, "band_gap_with_spin_orbit_eV": 3.44, "least_direct_gap_with_spin_orbit_eV": 3.44}, "ground_state": {"method": "r²SCAN+rVV10", "program": "dft", "energy_above_hull_meV_per_atom": 91, "band_gap_eV": 3.71, "band_gap_with_spin_orbit_eV": 2.81, "magnetic_order": "none"}, "notes_on_the_results": {"notes": ["The valence bands are as high at the zone-boundary point k = (0.5, 0.5, 0.5), to within 0.01 eV."]}, "run_times": {"this_property": ["HSE06 single point with band energies, 2 runs (7 atoms, bands at 2 k-points): 8 s (25 k-points) and 9 s (32 k-points) on 16 vCPUs (Intel Xeon).", "HSE06+SOC single point with band energies (7 atoms, 25 k-points, bands at 2 k-points): 38 s on 16 vCPUs (Intel Xeon).", "Together these used 15 vCPU-minutes."]}}